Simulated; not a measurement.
{"formula": "Hf3ZrCo", "space_group": "Cmmm", "property": "magnetic ground state among collinear orders", "method": {"name": "r²SCAN", "program": "dft", "known_error": "On metals of V to Ni other than oxides and halides in our tests, it told rightly whether a magnet has a net moment or is an antiferromagnet in 82 of 96, made strong magnets' net moments 14% too large on average, and gave moments to 13 of 22 that have no magnetic order. Its competing phases and elements may have used any of our builds. Put on one zero, their energies agreed within 0.13 meV per atom in nine of ten, but about one magnetic run in fifty ended in another state."}, "notes": ["The values leave out spin–orbit coupling.", "r²SCAN puts the magnetic metals Cr, Fe and Co too low in energy beside many of their compounds, so one that has been made can seem unstable, most of all where that element is among its competing phases."], "structure": {"cell": {"a": 8.909, "b": 13.714, "c": 3.288}, "sites": [["Hf", "2a", 0, 0, 0], ["Hf", "2c", 0.5, 0, 0.5], ["Hf", "8p", 0.1964, 0.3586, 0], ["Zr", "4j", 0, 0.1991, 0.5], ["Co", "4h", 0.2169, 0, 0.5]], "relaxed_in": "r²SCAN", "starting_structure": "a calculated one from the Alexandria database"}, "values": {"magnetic_order": "none", "kind_of_order_is_decided_in_this_method": true, "net_moment_μB_per_formula_unit": 0.0}, "ground_state": {"method": "r²SCAN", "program": "dft", "energy_above_hull_meV_per_atom": 80}, "notes_on_the_results": {"notes": ["No lower state came from starting with parallel or opposed spins."]}}